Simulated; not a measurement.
{"subject": "a clean grain boundary", "material": "Al (fcc)", "boundary": "Σ55 (9-52)[11-2] symmetric tilt boundary", "method": "Plane-wave PAW DFT in our DFT code, at 0 K, without vibrations or spin–orbit coupling. The cell is a periodic bicrystal of 150 atoms, with two equivalent boundaries about 15 Å apart. r²SCAN relaxed its atoms (to 0.01 eV/Å, from a shaken start in place of the program's test for saddles) and its third vector, with the other two held at r²SCAN's bulk lattice. The boundary's energy is the bicrystal's excess over the perfect crystal, on the same k-points in the plane. The work of separation is the energy to part one boundary into two faces in the same repeat, so it has no plastic work and no larger reconstruction. The faces are as the cut leaves them, and may keep part of the boundary. r²SCAN relaxed the faces on a coarser mesh, and their energy is on the bicrystal's. The values in PBEsol and RPBE are single points on r²SCAN's structures, scaled evenly to each method's own bulk volume. The bicrystal's mesh has 52 k-points, a Gaussian smearing of 0.15 eV is extrapolated to none, and the smooth cutoff's middle is 450 eV in r²SCAN, 450 eV in PBEsol and 450 eV in RPBE. The search for lower electronic states was on for these energies.", "search": "Potentials only proposed the structures. 4,061 trials, many with annealing, varied the grains' slide and the boundary's number of atoms, in one coincidence cell alone. Most ran on the learned potential NEP89, and the learned potential PET-MAD ranked the best. The first two searches, which were independent, ended on the same energy. r²SCAN relaxed 5 candidates, and this is the lowest that ended soundly, or the simplest within 0.003 J/m² plus 0.7% of it. The cut is the weakest that the potential found among 120 flat and wavy ones, with the two weakest compared in r²SCAN.", "lab_check": "This sort missed its lab check, of clean boundaries in metals. The median of three of our higher-energy boundaries stood for a polycrystal. The energies were measured hot, and ours are at 0 K. Works of separation are unchecked.", "our_tests": "These are of samples from all our crystals. Of 62 boundaries searched again, about three times as long and from other seeds, 4 fell by 3 to 5% in energy and no other by over 1%. In 30, grains 1.7 times as thick changed the energy by 1.3% on average (at most 6.5%), and the excess volume by 0.03 Å (10% of its mean). Relaxing 13 again, with no symmetry and the program's own tolerances and test for saddles, left 12 within 0.5%, while one grain of the other transformed. On six, VASP's r²SCAN was within 3% of our DFT code's in the work of separation, and in the energy within 4%, or 0.003 J/m² for a twin of 0.02.", "geometry": {"relation": "The upper grain is the lower one turned by 180° about the boundary's normal.", "disorientation_deg": 38.6, "lower_grain's_directions": {"x": "[11-2]", "y": "[4 10 7]"}, "r²SCAN_lattice_constants_A": [3.995, 3.995, 3.995], "in_series": ["symmetric tilt about [11-2], at 38.6° (the tilt angle, which is 0° on (1-10))"]}, "boundary_energy_J_m2": {"r²SCAN": 0.653, "PBEsol": 0.541, "RPBE": 0.48}, "work_of_separation_J_m2": {"r²SCAN": 1.62, "PBEsol": 1.8, "RPBE": 1.35}, "agreement": "The methods agree on the sign of the boundary's energy, and span 26% of r²SCAN's value. The methods agree on the sign of the work of separation, and span 28% of r²SCAN's value.", "r²SCAN_plain_faces": {"about": "r²SCAN relaxed the perfect crystal's slab, 14 Å thick or more and in its smallest repeat, at the flat cut on this plane that the potential found weakest. Where the grains' planes differ, it's the mean of their two slabs. The work to those faces is the work of that cleaving less the boundary's energy.", "work_of_cleaving_the_perfect_crystal_J_m2": 2.26, "work_of_separation_to_those_faces_J_m2": 1.61}, "r²SCAN_form": {"about": "A bond joins atoms within 3.41 Å. An atom is disturbed if its nearest shells, of twelve or more atoms, lie, as a root mean square, over a tenth of the shortest bond from their places in either grain. A hole's radius is the distance from its middle to the nearest nucleus. Counts are for one boundary.", "excess_volume_A3_per_A2": 0.38, "repeat_in_coincidence_cells": 1, "repeat's_area_A2": 83.7, "the_boundary's_plane_is": "a mirror", "disturbed_atoms_per_nm2": 25.1, "net_bonds_missing_per_nm2": 10.8, "bonds_cut_in_separation_per_nm2": 45.4, "shortest_distances_A": {"bicrystal": {"Al–Al": 2.55}, "bulk": {"Al–Al": 2.82}}, "roomiest_hole's_radius_A": {"bicrystal": 2.29, "bulk": 2.0}}, "r²SCAN_sites": {"about": "The 12 most disturbed of the boundary's unlike sites, and then the bulk's.", "columns": ["element", "height_over_the_boundary_A", "in_each_repeat", "bonds", "shortest_bond_A", "mean_bond_A", "voronoi_volume_A3"], "rows": [["Al", 0.0, 1, 10, 2.74, 2.79, 16.8], ["Al", 0.0, 1, 10, 2.7, 2.76, 16.3], ["Al", 0.0, 1, 10, 2.64, 2.73, 15.6], ["Al", 0.0, 1, 12, 2.85, 3.07, 20.2], ["Al", 0.0, 1, 14, 2.81, 3.07, 19.3], ["Al", 0.0, 1, 12, 2.76, 2.9, 17.5], ["Al", 0.0, 1, 14, 2.77, 3.03, 18.6], ["Al", 1.38, 2, 11, 2.76, 2.85, 17.2], ["Al", 1.33, 2, 11, 2.65, 2.81, 16.4], ["Al", 1.31, 2, 11, 2.62, 2.79, 16.0], ["Al", 1.27, 2, 11, 2.55, 2.78, 15.6], ["Al", 1.92, 2, 11, 2.74, 2.88, 17.8], ["Al", "bulk", null, 12, 2.82, 2.82, 15.9]]}, "r²SCAN_other_forms": [{"repeat_in_coincidence_cells": 1, "boundary_energy_J_m2": 0.669, "excess_volume_A3_per_A2": 0.32}, {"repeat_in_coincidence_cells": 1, "boundary_energy_J_m2": 0.69, "excess_volume_A3_per_A2": 0.42}], "r²SCAN_structure": {"about": "The relaxed bicrystal, in Cartesian Å. One boundary lies at z = 14.66, and the other at about 0.", "cell": [[4.892, 0.0, 0.0], [1.631, 17.104, 0.0], [0.0, 0.0, 29.325]], "atoms": ["Al 2.06 11.09 0.00", "Al 2.19 3.64 0.00", "Al 3.02 8.45 0.00", "Al 0.45 1.48 0.00", "Al 3.90 13.27 0.00", "Al 2.92 15.95 0.00", "Al 1.23 6.24 0.00", "Al 2.89 1.03 1.27", "Al 3.66 5.86 1.31", "Al 4.50 10.66 1.33", "Al 5.36 15.45 1.38", "Al 4.47 3.29 1.75", "Al 5.29 8.07 1.82", "Al 1.24 12.86 1.92", "Al 0.43 0.46 2.43", "Al 1.23 5.35 2.55", "Al 2.07 10.16 2.58", "Al 2.92 14.95 2.67", "Al 2.00 2.78 3.09", "Al 2.84 7.59 3.21", "Al 3.68 12.37 3.30", "Al 2.86 0.01 3.72", "Al 3.66 4.91 3.91", "Al 4.49 9.72 3.97", "Al 5.33 14.52 4.09", "Al 4.46 2.26 4.40", "Al 5.29 7.10 4.56", "Al 1.24 11.89 4.66", "Al 2.05 16.68 5.00", "Al 1.20 4.45 5.22", "Al 2.04 9.26 5.31", "Al 2.88 14.06 5.43", "Al 2.02 1.80 5.73", "Al 2.84 6.63 5.92", "Al 3.69 11.43 6.02", "Al 4.49 16.22 6.31", "Al 3.65 3.97 6.55", "Al 4.49 8.79 6.66", "Al 5.32 13.60 6.78", "Al 4.48 1.34 7.05", "Al 5.29 6.15 7.28", "Al 1.24 10.95 7.38", "Al 2.05 15.77 7.61", "Al 1.20 3.51 7.88", "Al 2.04 8.32 8.00", "Al 2.87 13.13 8.11", "Al 2.03 0.88 8.36", "Al 2.84 5.67 8.64", "Al 3.68 10.47 8.74", "Al 4.50 15.30 8.94", "Al 3.64 3.04 9.23", "Al 4.48 7.84 9.35", "Al 5.32 12.66 9.44", "Al 4.48 0.43 9.67", "Al 5.28 5.21 10.00", "Al 1.23 10.01 10.10", "Al 2.06 14.84 10.26", "Al 1.19 2.59 10.57", "Al 2.03 7.38 10.69", "Al 2.87 12.20 10.76", "Al 3.66 17.09 10.94", "Al 2.84 4.73 11.36", "Al 3.69 9.52 11.45", "Al 4.52 14.33 11.57", "Al 3.61 2.16 11.99", "Al 4.46 6.95 12.08", "Al 5.29 11.75 12.12", "Al 6.10 16.64 12.23", "Al 5.28 4.25 12.74", "Al 1.23 9.04 12.84", "Al 2.06 13.82 12.91", "Al 1.17 1.65 13.28", "Al 2.02 6.44 13.34", "Al 2.86 11.24 13.35", "Al 3.64 16.07 13.39", "Al 4.46 6.02 14.66", "Al 4.33 13.47 14.66", "Al 3.51 8.66 14.66", "Al 6.07 15.62 14.66", "Al 2.62 3.84 14.66", "Al 3.60 1.15 14.66", "Al 5.30 10.86 14.66", "Al 3.64 16.07 15.94", "Al 2.86 11.24 15.97", "Al 2.02 6.44 15.99", "Al 1.17 1.65 16.05", "Al 2.06 13.82 16.42", "Al 1.23 9.04 16.49", "Al 5.28 4.25 16.58", "Al 6.10 16.64 17.10", "Al 5.29 11.75 17.21", "Al 4.46 6.95 17.24", "Al 3.61 2.16 17.34", "Al 4.52 14.33 17.76", "Al 3.69 9.52 17.88", "Al 2.84 4.73 17.96", "Al 3.66 17.09 18.38", "Al 2.87 12.20 18.57", "Al 2.03 7.38 18.63", "Al 1.19 2.59 18.75", "Al 2.06 14.84 19.07", "Al 1.23 10.01 19.22", "Al 5.28 5.21 19.32", "Al 4.48 0.43 19.66", "Al 5.32 12.66 19.88", "Al 4.48 7.84 19.97", "Al 3.64 3.04 20.10", "Al 4.50 15.30 20.39", "Al 3.68 10.47 20.58", "Al 2.84 5.67 20.68", "Al 2.03 0.88 20.97", "Al 2.87 13.13 21.21", "Al 2.04 8.32 21.32", "Al 1.20 3.51 21.45", "Al 2.05 15.77 21.71", "Al 1.24 10.95 21.94", "Al 5.29 6.15 22.05", "Al 4.48 1.34 22.28", "Al 5.32 13.60 22.54", "Al 4.49 8.79 22.66", "Al 3.65 3.97 22.77", "Al 4.49 16.22 23.02", "Al 3.69 11.43 23.30", "Al 2.84 6.63 23.40", "Al 2.02 1.80 23.60", "Al 2.88 14.06 23.89", "Al 2.04 9.26 24.01", "Al 1.20 4.45 24.11", "Al 2.05 16.68 24.33", "Al 1.24 11.89 24.67", "Al 5.29 7.10 24.76", "Al 4.46 2.26 24.92", "Al 5.33 14.52 25.23", "Al 4.49 9.72 25.35", "Al 3.66 4.91 25.42", "Al 2.86 0.01 25.60", "Al 3.68 12.37 26.02", "Al 2.84 7.59 26.11", "Al 2.00 2.78 26.23", "Al 2.92 14.95 26.65", "Al 2.07 10.16 26.75", "Al 1.23 5.35 26.78", "Al 0.43 0.46 26.89", "Al 1.24 12.86 27.41", "Al 5.29 8.07 27.50", "Al 4.47 3.29 27.57", "Al 5.36 15.45 27.94", "Al 4.50 10.66 28.00", "Al 3.66 5.86 28.02", "Al 2.89 1.03 28.05"]}, "run_times": ["search for the boundary's low forms, on the learned potential NEP89 (in LAMMPS) and the learned potential PET-MAD, 2 runs: 526 to 1,470 s each on 16 vCPUs (AMD EPYC, Intel Xeon).", "r²SCAN relaxation of the bulk, in our DFT code (1 atoms): 8 s on 16 vCPUs (AMD EPYC).", "r²SCAN relaxation of one form of the boundary, with single points of it and of the perfect crystal, in our DFT code, 5 runs (140 to 150 atoms): 148 to 283 s each on 32 vCPUs (AMD EPYC, Intel Xeon).", "r²SCAN single points of the bicrystal and the perfect crystal, in our DFT code, 3 runs (140 to 150 atoms): 123 to 441 s each on 32 vCPUs (AMD EPYC 9755, Intel Xeon).", "search for the weakest cut, on the learned potential PET-MAD (150 atoms): 153 s on 16 vCPUs (AMD EPYC).", "r²SCAN relaxation and single point of the cleaved cell, in our DFT code, 2 runs (150 atoms): 327 to 795 s each on 32 vCPUs (Intel Xeon).", "PBEsol relaxation of the bulk, in our DFT code (1 atoms): 8 s on 16 vCPUs (AMD EPYC).", "PBEsol single points of the bicrystal and the perfect crystal, in our DFT code (150 atoms): 117 s on 32 vCPUs (Intel Xeon).", "PBEsol single point of the cleaved cell, in our DFT code (150 atoms): 152 s on 32 vCPUs (Intel Xeon).", "RPBE relaxation of the bulk, in our DFT code (1 atoms): 9 s on 16 vCPUs (AMD EPYC).", "RPBE single points of the bicrystal and the perfect crystal, in our DFT code (150 atoms): 115 s on 32 vCPUs (Intel Xeon).", "RPBE single point of the cleaved cell, in our DFT code (150 atoms): 353 s on 32 vCPUs (AMD EPYC 9755).", "search for the perfect crystal's weakest flat cut, on the learned potential PET-MAD (74 atoms): 33 s on 8 vCPUs (Intel Xeon).", "r²SCAN relaxation and single point of the cleaved cell, in our DFT code (74 atoms): 109 s on 16 vCPUs (AMD EPYC)."]}